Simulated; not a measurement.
{"subject": "a clean grain boundary", "material": "HfO2 (monoclinic)", "boundary": "(100) twin boundary", "method": "Plane-wave PAW DFT in our DFT code, at 0 K, without vibrations or spin–orbit coupling. The cell is a periodic bicrystal of 72 atoms, with two equivalent boundaries about 15 Å apart. r²SCAN relaxed its atoms (to 0.01 eV/Å, from a shaken start in place of the program's test for saddles) and its third vector, with the other two held at r²SCAN's bulk lattice. The boundary's energy is the bicrystal's excess over the perfect crystal, on the same k-points in the plane. The work of separation is the energy to part one boundary into two faces in the same repeat, so it has no plastic work and no larger reconstruction. The faces are as the cut leaves them, and may keep part of the boundary. r²SCAN relaxed the faces on a coarser mesh, and their energy is on the bicrystal's. The values in HSE06 and PBEsol are single points on r²SCAN's structures, scaled evenly to each method's own bulk volume. The bicrystal's mesh has 16 k-points (12 in HSE06), a Gaussian smearing of 0.01 eV is extrapolated to none, and the smooth cutoff's middle is 540 eV in r²SCAN, 510 eV in HSE06 and 510 eV in PBEsol. The search for lower electronic states was on for these energies.", "search": "Potentials only proposed the structures. 1,603 trials, many with annealing, varied the grains' slide and the boundary's number of atoms, in repeats of up to 4 coincidence cells, at the crystal's own composition. Most ran on the learned potential NEP89, and the learned potential PET-MAD ranked the best. The first two searches, which were independent, ended on the same energy. No other form came close on the potential, and r²SCAN relaxed this one. The cut is the weakest that the potential found among 16 flat and wavy ones.", "lab_check": "Too few measurements could be compared to pass or fail our energies of oxides' boundaries. The mean error of r²SCAN was 0.83 J/m² for 2 loosely measured polycrystals, MgO and Al₂O₃ (45% of their size). Two or three ordered boundaries stood for each.", "our_tests": "These are of samples from all our crystals. Of 62 boundaries searched again, about three times as long and from other seeds, 4 fell by 3 to 5% in energy and no other by over 1%. In 30, grains 1.7 times as thick changed the energy by 1.3% on average (at most 6.5%), and the excess volume by 0.03 Å (10% of its mean). Relaxing 13 again, with no symmetry and the program's own tolerances and test for saddles, left 12 within 0.5%, while one grain of the other transformed. On six, VASP's r²SCAN was within 3% of our DFT code's in the work of separation, and in the energy within 4%, or 0.003 J/m² for a twin of 0.02.", "doubts": ["Its work of separation is an upper bound, as a larger repeat or a further search may find a weaker cut.", "Some of these results are doubtful; see the notes after them."], "geometry": {"relation": "The upper grain is the lower one turned by 180° about the boundary's normal.", "disorientation_deg": 180, "lower_grain's_directions": {"x": "[010]", "y": "[001]"}, "r²SCAN_lattice_constants_A": [5.113, 5.182, 5.295], "r²SCAN_beta_deg": 99.5, "space_group": "P2₁/c", "in_series": ["twins by 180° about the boundary's normal"]}, "boundary_energy_J_m2": {"r²SCAN": 0.073, "HSE06": 0.071, "PBEsol": 0.066}, "work_of_separation_J_m2": {"r²SCAN": 3.77, "HSE06": 3.55, "PBEsol": 3.51}, "agreement": "The methods agree on the sign of the boundary's energy, and span 10% of r²SCAN's value. The methods agree on the sign of the work of separation, and span 7% of r²SCAN's value.", "r²SCAN_form": {"about": "A bond joins unlike atoms within 2.81 Å, so any between like atoms go uncounted. An atom is disturbed if its nearest shells, of twelve or more atoms, lie, as a root mean square, over a tenth of the shortest bond from their places in either grain. A hole's radius is the distance from its middle to the nearest nucleus. Counts are for one boundary.", "excess_volume_A3_per_A2": 0.02, "repeat_in_coincidence_cells": 1, "repeat's_area_A2": 27.4, "the_boundary's_plane_is": "a glide plane", "disturbed_atoms_per_nm2": 14.6, "net_bonds_missing_per_nm2": 0.0, "bonds_cut_in_separation_per_nm2": 14.6, "shortest_distances_A": {"bicrystal": {"Hf–Hf": 3.3, "Hf–O": 2.04, "O–O": 2.52}, "bulk": {"Hf–Hf": 3.31, "Hf–O": 2.04, "O–O": 2.53}}, "roomiest_hole's_radius_A": {"bicrystal": 2.03, "bulk": 2.03}}, "r²SCAN_sites": {"about": "The 2 most disturbed of the boundary's unlike sites, and then the bulk's. The bulk's charges and moments are each element's mean.", "columns": ["element", "height_over_the_boundary_A", "in_each_repeat", "bonds", "shortest_bond_A", "mean_bond_A", "voronoi_volume_A3", "bader_charge_e"], "rows": [["O", 0.27, 4, 4, 2.18, 2.2, 12.3, -1.39], ["Hf", 1.13, 4, 7, 2.05, 2.15, 9.3, 2.73], ["Hf", "bulk", null, 7, 2.04, 2.15, 9.2, 2.73], ["O", "bulk", null, 4, 2.14, 2.2, 12.2, -1.36], ["O", "bulk", null, 3, 2.04, 2.08, 13.2, -1.36]]}, "band_edges_eV": {"about": "The bicrystal's levels are of its sampled k-points alone, which can miss their extremes by tenths of an eV, and a level within about 0.05 eV of an edge can't be told from it. The grains' edges are the perfect crystal's, aligned by the potentials at the atoms in their middles, and where the grains differ, the edge nearer to midgap is taken, and their offset alone narrows the cell's gap. A level beyond its edge, or a gap wider than the crystal's, comes from that sampling or the thin grains, and means only that no level was found in the gap there.", "r²SCAN": {"gap": 4.58, "the_perfect_crystal's_gap": 4.59, "highest_filled_level_over_the_valence_edge": 0.01, "lowest_empty_level_over_the_conduction_edge": 0.0}, "HSE06": {"gap": 5.67, "the_perfect_crystal's_gap": 5.68, "highest_filled_level_over_the_valence_edge": 0.01, "lowest_empty_level_over_the_conduction_edge": 0.0}, "PBEsol": {"gap": 4.0, "the_perfect_crystal's_gap": 3.97, "highest_filled_level_over_the_valence_edge": 0.0, "lowest_empty_level_over_the_conduction_edge": 0.04}}, "r²SCAN_structure": {"about": "The relaxed bicrystal, in Cartesian Å. One boundary lies at z = 15.15, and the other at about 0.", "cell": [[5.182, 0.0, 0.0], [0.0, 5.295, 0.0], [0.0, 0.0, 30.297]], "atoms": ["O 1.28 3.95 0.27", "O 1.31 1.30 0.27", "Hf 4.97 0.00 1.13", "Hf 2.80 2.65 1.13", "O 4.31 1.72 2.19", "O 3.46 4.37 2.19", "O 1.73 2.61 2.88", "O 0.87 5.26 2.88", "Hf 2.37 4.36 3.92", "Hf 0.22 1.71 3.92", "O 3.85 0.35 4.79", "O 3.93 3.00 4.79", "O 1.33 0.49 5.31", "O 1.26 3.14 5.31", "Hf 2.81 1.78 6.18", "Hf 4.96 4.42 6.18", "O 4.32 0.89 7.22", "O 3.45 3.53 7.22", "O 0.86 4.41 7.93", "O 1.73 1.76 7.93", "Hf 2.37 3.52 8.97", "Hf 0.22 0.87 8.97", "O 3.85 4.80 9.84", "O 3.93 2.16 9.84", "O 1.34 4.94 10.36", "O 1.26 2.30 10.36", "Hf 2.81 0.93 11.23", "Hf 4.96 3.58 11.23", "O 3.46 2.69 12.27", "O 4.32 0.04 12.27", "O 0.87 3.57 12.96", "O 1.72 0.92 12.96", "Hf 0.21 5.29 14.02", "Hf 2.38 2.64 14.02", "O 3.90 1.35 14.88", "O 3.87 3.99 14.88", "O 1.28 3.99 15.42", "O 1.31 1.35 15.42", "Hf 2.80 5.29 16.28", "Hf 4.97 2.64 16.28", "O 4.31 0.92 17.33", "O 3.46 3.57 17.33", "O 1.73 0.04 18.03", "O 0.87 2.69 18.03", "Hf 0.22 0.93 19.07", "Hf 2.37 3.58 19.07", "O 3.93 4.94 19.94", "O 3.85 2.30 19.94", "O 1.26 4.80 20.46", "O 1.33 2.16 20.46", "Hf 4.96 3.52 21.33", "Hf 2.81 0.87 21.33", "O 4.32 1.76 22.37", "O 3.45 4.41 22.37", "O 0.86 3.53 23.08", "O 1.73 0.89 23.08", "Hf 0.22 1.78 24.12", "Hf 2.37 4.42 24.12", "O 3.93 0.49 24.98", "O 3.85 3.14 24.98", "O 1.26 0.35 25.51", "O 1.34 3.00 25.51", "Hf 4.96 4.36 26.37", "Hf 2.81 1.71 26.37", "O 3.46 5.26 27.42", "O 4.32 2.61 27.42", "O 0.87 4.37 28.11", "O 1.72 1.72 28.11", "Hf 2.38 0.00 29.16", "Hf 0.21 2.65 29.16", "O 3.90 1.30 30.03", "O 3.87 3.95 30.03"]}, "notes_on_the_results": {"doubts": ["On average its cut runs about 3 Å to one side of the boundary's plane, so one face may keep most or all of the boundary."]}, "run_times": ["search for the boundary's low forms, on the learned potential NEP89 (in LAMMPS) and the learned potential PET-MAD, 2 runs: 1,316 to 1,467 s each on 16 vCPUs (AMD EPYC).", "r²SCAN relaxation of the bulk, in our DFT code (12 atoms): 27 s on 16 vCPUs (AMD EPYC).", "r²SCAN relaxation of one form of the boundary, with single points of it and of the perfect crystal, in our DFT code (72 atoms): 58 s on 16 vCPUs (AMD EPYC).", "choice of the supercell (288 atoms): 1 s on 16 vCPUs (AMD EPYC).", "r²SCAN relaxation of the boundary's supercell, in our DFT code, 2 runs (288 atoms): 77 to 125 s each on 16 vCPUs (AMD EPYC).", "search for the weakest cut, on the learned potential PET-MAD (72 atoms): 136 s on 16 vCPUs (AMD EPYC).", "r²SCAN relaxation and single point of the cleaved cell, in our DFT code (72 atoms): 207 s on 16 vCPUs (AMD EPYC).", "r²SCAN single points of the bicrystal and the perfect crystal, in our DFT code (72 atoms): 141 s on 16 vCPUs (AMD EPYC).", "HSE06 relaxation of the bulk, in our DFT code (12 atoms): 187 s on 16 vCPUs (AMD EPYC).", "HSE06 single points of the bicrystal and the perfect crystal, in our DFT code (72 atoms): 80 s on one H200.", "HSE06 single point of the cleaved cell, in our DFT code (72 atoms): 67 s on one H200.", "PBEsol relaxation of the bulk, in our DFT code (12 atoms): 27 s on 16 vCPUs (AMD EPYC).", "PBEsol single points of the bicrystal and the perfect crystal, in our DFT code (72 atoms): 50 s on 16 vCPUs (AMD EPYC).", "PBEsol single point of the cleaved cell, in our DFT code (72 atoms): 75 s on 16 vCPUs (AMD EPYC)."]}